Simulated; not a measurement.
{"formula": "Ba2WO3F4", "space_group": "Cc", "property": "point defect", "of": {"defect": "N on O's site", "site": ["O", "4a", 0.3674, 0.0607, 0.7919]}, "method": {"name": "HSE06 supercell at one k-point, with the atoms held where r²SCAN left them after a search in PBEsol, and corrected for its size", "program": "VASP 6.6.1, with our DFT code for the band gap and the permittivities, and pydefect 0.10.1 for the correction"}, "notes": ["In such a compound of W, HSE06's gap may be too wide as well as too narrow, and the levels' depths err with it.", "The remaining notes are on the crystal's structure and ground state.", "In a wide-gap oxide of Ti, V, Nb, Ta, Mo or W, the gap in r²SCAN is typically 0 to 15% below the measured edge of absorption, by our tests.", "With spin–orbit coupling a gap in r²SCAN is usually too narrow, so it needn't be nearer the real one than the gap without."], "caution": "Some of these results are doubtful; see the notes after them.", "structure": {"cell": {"a": 11.481, "b": 9.438, "c": 7.186, "beta": 126.06}, "sites": [["Ba", "4a", 0, 0.1181, 0], ["Ba", "4a", 0.2076, 0.3246, 0.6716], ["W", "4a", 0.3827, 0.031, 0.5483], ["O", "4a", 0.0583, 0.4077, 0.1783], ["O", "4a", 0.2833, 0.1835, 0.3929], ["O", "4a", 0.3674, 0.0607, 0.7919], ["F", "4a", 0.0022, 0.1507, 0.3785], ["F", "4a", 0.1886, 0.0834, 0.893], ["F", "4a", 0.32, 0.4628, 0.0567], ["F", "4a", 0.4619, 0.1664, 0.1905]], "relaxed_in": "r²SCAN", "starting_structure": "a calculated one from the Materials Project"}, "values": {"host_band_gap_eV": 5.29, "stable_charges": [3, 1, -1], "further_charges_may_be_stable": true, "transition_levels": [{"charges": "+3/+1", "above_valence_band_eV": 1.99, "below_conduction_band_eV": 3.3}, {"charges": "+1/-1", "above_valence_band_eV": 2.29, "below_conduction_band_eV": 3.0}]}, "ground_state": {"method": "r²SCAN", "program": "our DFT code", "energy_above_hull_meV_per_atom": 0, "magnetic_order": "none"}, "notes_on_the_results": {"notes": ["Charges from +3 to −1 were calculated, in a supercell of 80 atoms whose images lie 11.5 Å apart. There, at one mean-value k-point, away from Γ, VASP relaxed 18 defect structures with PBEsol, and then, with r²SCAN, the best at each charge that the defect held. A relaxation stops, often at its first step in the second functional, once it is predicted to gain under 4 meV more in the first or 8 meV in the second, and that gain is counted. One that runs out of steps may have up to 50 meV left. The size correction (after Kumagai and Oba) uses a static permittivity of 10.4 to 19.5 by axis. Of three sites it is on the one that is lowest at a charge of −1, by 0.51 and 0.54 eV in PBEsol. Its other charges were started only there, and on another site its levels may differ.", "VASP then ran HSE06 on five of the defect's structures and on the perfect cell, with the atoms held. Those are the states that were stable in r²SCAN or might become so, and the hybrid hasn't tested any other charge. The valence-band top is the perfect cell's highest level, moved by r²SCAN's step from its k-point to the true top, and the gap of 5.3 eV is HSE06's by our DFT code. These values leave out spin–orbit coupling, which narrows the ground state's gap by 0.11 eV.", "As the Fermi level rises through the gap, the defect's charge goes from +3 to +1, then −1. (+3/+1) lies 1.99 eV above the valence-band top and 3.30 eV below the conduction-band bottom. It takes more than one electron at once, but there the charge +2 lies 0.05 eV higher, so near that a negative U isn't shown. (+1/−1) lies 2.29 eV above the valence-band top and 3.00 eV below the conduction-band bottom. It takes more than one electron at once (negative U), and there the charge 0 lies 0.11 eV higher.", "Counting from the valence-band top, the study from r²SCAN's energies, in the same gap, has (+3/+1) at 1.88 eV; (+1/0) at 2.16 eV; (0/−1) at 2.21 eV.", "At a charge of −1, it has 2 W at 1.84 to 1.89 Å, where O had 2 W at 1.88 to 1.95 Å. At a charge of +1, it has 1 O at 1.47 Å and 2 W at 1.98 Å, where O had 2 W at 1.88 to 1.95 Å, and lies 0.7 Å off the site, and one O atom has moved 0.7 Å towards the defect's site. At a charge of +3, it has 1 O at 1.21 Å, where O had 2 W at 1.88 to 1.95 Å (of which 2 W are now 2.20 to 2.27 Å away), and lies 0.5 Å off the site, and one F atom has moved 3.2 Å towards the defect's site.", "At a charge of +3, HSE06 leaves a force of 1.1 eV/Å, net of any in the perfect cell, on an atom, so that state might gain up to some tenths of an eV by relaxing.", "No charge more positive than +3 was calculated, though it may reach one, so a level may be missing. Only the nearest neighbours are listed, so longer bonds may be left out."], "on_the_method": {"known_error": "Only two deep acceptors' levels were checked, which were 0.06 and 0.13 eV deeper than measured."}}, "run_times": {"this_property": ["Our DFT code, r²SCAN single point (20 atoms, 32 k-points): 19 s on 4 vCPUs (Intel Xeon).", "Our DFT code, HSE06 single point with band energies (20 atoms, 18 k-points, bands at 2 k-points): 53 s on 16 vCPUs (AMD EPYC).", "Our DFT code, r²SCAN single point with band energies (20 atoms, 60 k-points, bands at 4 k-points): 28 s on 4 vCPUs (Intel Xeon).", "Our DFT code, r²SCAN DFPT Γ-point phonons, permittivity and Born charges with their ground state (20 atoms, 32 k-points, further k-points of its own for the field's response): 57 s on 16 vCPUs (AMD EPYC).", "pydefect, finite-size charge corrections, 24 runs: 1 to 4 s each on 4 vCPUs, summing to 46 s.", "Its runs, timed or not, include those on the perfect crystal, and the semilocal search for the defect's structures."]}}